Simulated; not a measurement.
{"formula": "Mo2S3", "space_group": "P2_1/m", "property": "relaxed structure and formation energy", "method": {"name": "r²SCAN", "program": "dft", "known_error": "On compounds other than oxides and halides in our tests, it missed measured formation enthalpies by 0.06 eV per atom and volumes by 1.6% on average. Its competing phases and elements may have used any of our builds. Put on one zero, their energies agreed within 0.13 meV per atom in nine of ten, but about one magnetic run in fifty ended in another state."}, "notes": ["The hull is built from a list of measured and predicted phases of these elements, in the same method. Most of those were relaxed by a learned potential and then loosely by DFT, which in a few left the potential's cell as it was.", "In our tests the cohesive energies of 22 transition metals missed by 0.4 eV per atom on average, and a compound carries its elements' errors in proportion.", "The states at the Fermi level are averaged over about 0.1 eV.", "A label such as Mo1 counts that element's sites, in the structure's order.", "The formation energy is relative to bcc Mo and orthorhombic S₈.", "Our list of phases has no other structure of this formula, so none was compared."], "caution": "Some of these results are doubtful; see the notes after them.", "structure": {"cell": {"a": 6.138, "b": 3.208, "c": 8.693, "beta": 102.66}, "sites": [["Mo", "2e", 0.1072, 0.25, 0.1233], ["Mo", "2e", 0.3147, 0.25, 0.511], ["S", "2e", 0.5043, 0.25, 0.3043], ["S", "2e", 0.7266, 0.25, 0.0142], ["S", "2e", 0.9706, 0.25, 0.6578]], "relaxed_in": "r²SCAN", "before_relaxation": {"source": "a measured one from the Crystallography Open Database", "space_group": "P2_1/m", "cell": {"a": 6.092, "b": 3.208, "c": 8.634, "beta": 102.43}, "sites": [["Mo", "2e", 0.108, 0.25, 0.132], ["Mo", "2e", 0.31, 0.25, 0.509], ["S", "2e", 0.505, 0.25, 0.303], ["S", "2e", 0.729, 0.25, 0.016], ["S", "2e", 0.963, 0.25, 0.661]]}}, "values": {"formation_energy_eV_per_atom": -0.816, "energy_above_hull_meV_per_atom": 63, "cohesive_energy_eV_per_atom": 4.84, "band_gap_eV": 0.0, "states_at_fermi_level_per_eV_per_atom": 0.33, "unenhanced_sommerfeld_coefficient_mJ_per_K2_per_mol_of_atoms": 0.78, "density_g_per_cm3": 5.73, "volume_Å3_per_atom": 16.7, "magnetic_order": "ferromagnetic", "kind_of_order_is_decided_in_this_method": false, "net_moment_μB_per_formula_unit": 0.17, "dimensions_of_bonding": 3, "is_polar": false, "nearest_neighbours_Å": {"Mo–S": 2.32}, "neighbours": {"Mo1": "6 S at 2.32 to 2.61 Å and 4 Mo (2 at 2.77 and 2 at 3.21 Å) [MoS₆ octahedron, uneven bonds, angles 76 to 108°]", "Mo2": "6 S at 2.34 to 2.70 Å and 4 Mo (2 at 2.82 and 2 at 3.21 Å) [MoS₆ octahedron, uneven bonds, angles 76 to 106°]", "S1": "4 Mo (1 at 2.34, 2 at 2.37 and 1 at 2.60 Å)", "S2": "3 Mo (1 at 2.32 and 2 at 2.36 Å)", "S3": "5 Mo (2 at 2.58, 2 at 2.61 and 1 at 2.70 Å)"}, "lowest_mixture_of_other_formulas": [{"formula": "MoS2", "space_group": "P6_3/mmc", "share_of_atoms": 0.9, "formation_energy_eV_per_atom": -0.977, "structure_is_from": "the Materials Project"}, {"formula": "Mo", "share_of_atoms": 0.1}], "energy_above_that_mixture_meV_per_atom": 63}, "measured": ["Measured at an unlisted temperature: a = 6.092 Å, b = 3.208 Å, c = 8.634 Å and β = 102.43° (Journal of Solid State Chemistry 2, 188, 1970; COD 1527605). The relaxed volume is 1.4% larger. In the measured cell, the relaxed fractional coordinates put every atom within 0.08 Å of its measured place. One Mo atom's 2 nearest Mo in the measured crystal lie at a mean of 2.87 Å, and in the relaxed one the same atoms lie at a mean of 2.77 Å. Either the calculation or the measurement may be at fault, since published coordinates are often much less sure than the cell.", "The measured enthalpy of formation is −0.843 eV per atom, taken here to be of the form with space group P2_1/m (quoted by Tiwari et al., arXiv:2101.04767, 2021).", "A measured enthalpy of formation is usually for about 298 K, and from the elements in their standard states. It includes zero-point motion and the heat that the compound and its elements take up from 0 K, which a calculated formation energy leaves out.", "Measured: density 5.806 g/cm³ (x-ray).", "Measured: density 5.91 g/cm³ (288 K).", "Measured: density 5.91 g/cm³ (monoclinic).", "Measured: formation enthalpy -407.1 kJ/mol (monoclinic, 298 K).", "Measured: formation enthalpy -427 kJ/mol (298 K).", "Measured: formation enthalpy -410.2 kJ/mol (298 K).", "Measured: volume 16.48 Å³/atom (diffraction)."], "notes_on_the_results": {"notes": ["A learned potential took the relaxation's first steps, and DFT finished it. Its relaxation looked for no distortion of lower symmetry, except any that an order of spins or orbitals brings. A separate calculation of its harmonic phonons, in the same method, gave an imaginary mode. That may mean that the crystal would distort at 0 K, but in a metal or a magnet it can also be only an error of that calculation. These values are for the structure as given.", "Through its 6 S, Mo1 shares a face with 1 Mo, edges with 4 Mo, and corners with 6 Mo (Mo–S–Mo 126 to 131°). Through its 6 S, Mo2 shares a face with 1 Mo, edges with 6 Mo, and corners with 6 Mo (Mo–S–Mo 126 to 131°).", "The relaxed crystal is itself among the listed phases, one from the Materials Project, and the Materials Project or the COD lists a sample in its space group.", "The magnetic order is undecided, since the lowest states are too close to rank with confidence. DFT often gives a metal weak moments that the real one lacks, so this one's may not be real."]}, "run_times": {"relaxation_and_ground_state": ["r²SCAN single point, 2 runs (10 atoms): 14 s (60 k-points, spin-polarised) and 23 s (280 k-points, light settings) on 4 vCPUs.", "r²SCAN single point, 10 runs: from 8 s (10 atoms, 280 k-points, spin-polarised, light settings) to 21 s (20 atoms, 144 k-points, spin-polarised, light settings) on 16 vCPUs (AMD EPYC), summing to 2.2 min.", "r²SCAN relaxation, 2 runs (10 atoms): 17 s (240 k-points, spin-polarised, 7 steps) and 18 s (528 k-points, 6 steps) on 16 vCPUs (AMD EPYC).", "r²SCAN single point with band energies (10 atoms, 528 k-points, bands at 362 k-points, spin-polarised): 24 s on 16 vCPUs (AMD EPYC).", "Together these used 53 vCPU-minutes."]}}